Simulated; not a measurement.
{"formula": "GeO2", "space_group": "I-4m2", "property": "effective masses", "method": {"name": "r²SCAN without spin–orbit coupling or phonons, as the bare bands' conductivity masses, averaged over each edge's carriers at 300 K", "program": "The DFT code and BoltzTraP2 26.3.1", "known_error": "We have no test on bands as narrow as its holes', whose masses depend strongly on the functional, and whose real carriers often hop as small polarons, while in our tests the electrons' masses of 12 semiconductors were 8% off HSE06's."}, "notes": ["A carrier's mass is the harmonic mean over directions.", "The distance to the next band is the least at one k-point, among the states within 0.1 eV of the edge.", "A density-of-states mass gives the effective density of states at 300 K, and can lie under the conductivity mass where a band isn't parabolic.", "The remaining notes are on the crystal's structure and ground state.", "The gap in r²SCAN is typically 20 to 30% too narrow, by our tests."], "values": {"electron_mass_mₑ": 0.52, "electron_masses_by_direction_mₑ": {"in the ab plane": 0.52, "along c": 0.53}, "electron_density_of_states_mass_mₑ": 0.52, "effective_density_of_conduction_states_at_300_K_per_cm3": 9.3e+18, "conduction_bottom_at": "Γ", "distance_to_the_next_conduction_band_eV": 3.0, "hole_mass_mₑ": 11, "hole_masses_by_direction_mₑ": {"in the ab plane": 10, "along c": 12}, "hole_density_of_states_mass_mₑ": 7.5, "effective_density_of_valence_states_at_300_K_per_cm3": 5.1e+20, "valence_top_at": "Γ", "distance_to_the_next_valence_band_eV": 0.01}, "structure": {"cell": {"a": 9.017, "c": 5.05}, "sites": [["Ge", "8g", 0.175, 0.175, 0], ["O", "8h", 0.1937, 0.6937, 0.25], ["O", "8i", 0.1967, 0, 0.1439]], "relaxed_in": "r²SCAN", "starting_structure": "a calculated one from the Alexandria database"}, "ground_state": {"method": "r²SCAN", "program": "dft", "energy_above_hull_meV_per_atom": 86, "magnetic_order": "none"}, "notes_on_the_results": {"notes": ["The remaining notes are on the crystal's structure and ground state.", "The crystal's relaxation began in space group I-4 with 12 atoms in the primitive cell, and ended within 0.03 Å of the higher symmetry of space group I-4m2.", "The crystal lies 86 meV per atom above another structure of this formula, one from the Materials Project in space group P4_2/mnm."]}, "run_times": {"this_property": ["r²SCAN single point with band energies, 2 runs (12 atoms, 45 k-points): 17 s (bands at 42 k-points) and 20 s (bands at 68 k-points) on 4 vCPUs (AMD EPYC).", "r²SCAN single point with band energies, 3 runs (12 atoms, 45 k-points): from 10 s (bands at 116 k-points) to 22 s (bands at 320 k-points) on 16 vCPUs (AMD EPYC), summing to 48 s.", "BoltzTraP2, band interpolation and Boltzmann transport (12 atoms, 7 bands, 202 irreducible k-points): 5 s on 4 vCPUs (AMD EPYC).", "Together these used 16 vCPU-minutes."]}}